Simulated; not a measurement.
{"subject": "InGaZnO₄ with Ta on 6.25% of the In sites (7.7×10²⁰ cm⁻³)", "series": ["Dopants on 6.25% of the In sites of InGaZnO₄ (7.7×10²⁰ cm⁻³)", "Ta on In in InGaZnO₄"], "host": {"name": "InGaZnO₄", "space_group": "R3m", "conventional_vectors_ang": {"a": [-1.655, 2.867, 0.0], "b": [3.311, 0.0, 0.0], "c": [0.0, 0.0, -25.765]}, "about": "Its lattice was relaxed beforehand in our DFT code, with r²SCAN. It's a crystal with its Ga and Zn in separate layers. Real IGZO has those mixed, and in transistors is mostly amorphous.", "conduction_edge_at": "Γ", "valence_edge_at": "0.33 of the way from Γ to Z"}, "cell": {"about": "One neutral dopant in a periodic cell with the undoped lattice, so the dopants form an ordered array, all of them substitutional, with no pairs, clusters or compensating defects. It doesn't show whether so much can be dissolved, or how much of it would be active in a real sample. In particular, one neutral dopant can't form a negative DX centre by taking another's electron.", "formula": "Zn16In15Ga16O64Ta", "nearest_dopants_apart_ang": 11.5, "vectors_ang": [[-6.621, 3.823, 8.588], [6.621, 3.823, 8.588], [0.0, 7.646, -8.588]]}, "structure": {"method": "r²SCAN in VASP 6.6.1 (our patched build), on a k-mesh of 3×3×3, through Γ, with our own optimiser. PBEsol first relaxed 6 starts with no symmetry in a cell of 63 atoms: the dopant on its site, with its neighbours moved out or in, with a bond broken in either of two ways, and shaken. r²SCAN then relaxed the lowest few there, each with the symmetry that it nearly had, and the best once more with no symmetry and a bond stretched. That search was repeated in a cell of 28 atoms, where free electrons cost more, and its best form, if new, was tried too. The lowest, and up to five others that might be lower at this concentration, were then relaxed in this cell. A form with less symmetry is taken only if it's lower by about 0.03 eV. In r²SCAN, a dopant whose valence differs from the replaced atom's began with a moment, and unless one is given lost it, or was lower without it. A hybrid's own relaxation, which wasn't run, might trap a carrier that this leaves free.", "known_error": "The search can miss a lower form for a dopant with two or more spare electrons. ", "site": "In site, beside 6 O", "point_group": "3m", "keeps_the_site's_symmetry": true, "dopant's_move_ang": 0.08, "bonds_ang": ["O 1.988", "O 1.988", "O 1.988", "O 2.051", "O 2.051", "O 2.051"], "the_replaced_atom's_bonds_ang": ["O 2.185", "O 2.185", "O 2.185", "O 2.191", "O 2.191", "O 2.191"], "atoms_near_the_dopant_ang": ["Ta 0.000 0.000 0.000", "O 1.496 0.863 0.984", "O 0.000 -1.727 0.984", "O -1.496 0.864 0.984", "O 1.489 -0.860 -1.117", "O 0.000 1.720 -1.117", "O -1.489 -0.860 -1.117", "O 0.000 0.000 -3.213", "In 1.660 2.894 -0.103", "In -1.676 -2.884 -0.103", "In -1.660 2.894 -0.103", "In -3.336 -0.009 -0.103", "In 1.676 -2.884 -0.103", "In 3.336 -0.009 -0.103", "O 0.000 0.000 3.522", "Zn 1.656 0.956 3.010", "Zn 0.000 -1.912 3.010", "Zn -1.656 0.956 3.010", "Ga 1.643 -0.948 -3.146", "Ga -1.643 -0.949 -3.146", "Ga 0.000 1.897 -3.146", "O 3.267 -1.886 0.958", "O 0.000 3.772 0.958", "O -3.267 -1.886 0.959", "O 3.272 1.889 -1.117", "O 0.000 -3.778 -1.117", "O -3.272 1.889 -1.117"]}, "lattice_strain": {"method": "r²SCAN in VASP 6.6.1 (our patched build): the doped cell's stress, less the undoped cell's and corrected for the plane waves' cutoff and the forces left on its atoms, over the host's stiffness. This is the strain that would free the cell, to first order, averaged over the dopant's orientations. It includes the free carriers' own effect. The bands below are at the undoped lattice, and the gap's further change is the undoped host's under this strain, in r²SCAN.", "known_error": "Against measured lattices, for 17 dopants in Si, Ge, diamond, GaAs, GaSb and two oxides, the median error in the strain over the dopants' density was 0.25 Å³, or 9%, with every sign right, which passed our check. In those oxides, Nb's in SrTiO₃ was 1% too large, and Sn's in In₂O₃ 37% too small. It has no layered host.", "mean_linear_strain_percent": 0.19, "by_axis_percent": {"across c": 0.128, "along c": 0.314}, "linear_strain_over_the_dopants'_density_ang3": 2.48, "gap's_further_change_eV": -0.025}, "bands": {"method": "Each method is a self-consistent run in VASP 6.6.1 (our patched build) on the structure above, with a Gaussian smearing of 0.08 eV and no spin–orbit coupling. Our own script unfolds its orbitals by projecting them on the host's Bloch states. A doped cell's band edge is where most of the weight of the host's edge state has gone, so the dopant's own states may lie in the gap beyond it. Where the dopant splits degenerate states, an edge or valley is the mean of those that fold onto one k-point of the cell. Changes are from the same cell with no dopant, and an edge's own shift is against the mean potential at the cores of the host's atoms beyond the dopant's neighbours. A share on an atom is that of the weight within all the atoms' spheres. Carriers count as free where over half of their orbital (or 35%, if that gives a whole number of them) lies on the host's few states nearest the edge, or nearly all on its nearest dozen, and the edge itself holds some. Two filled orbitals that share one such state evenly count as one. The plane waves reach 430 eV, with the PAW files Ga_d_GW, In_d_GW, O_GW, Ta_pv and Zn_GW. The undoped host's Fermi surface for that many carriers comes from fine k-meshes of its primitive cell, in the same method, at 0 K, and gives the rigid bands' values. The unfolded band's shift and slope at one pair of k-points then give the values with the dopant, and those with the same carriers in a uniform background in its place. Those points lie away from the array's Bragg planes, on HSE06's surface for the nearest of 0.5, 1, 2 or 3 carriers in the cell. An ordered array also slows an orbital just by mixing in the host's states that it folds nearby, as a random alloy wouldn't. So the slope is divided by that which the same mixture of up to 14 of the nearest would have in the rigid bands. The Fermi level and the edges keep the array's repulsion between those states, except among nearly level ones, whose mean is taken. The optical mass is ne²/ε₀ωp², with ωp unscreened, so a measured plasma edge lies lower by about √ε∞. It has no enhancement by phonons. None of these functionals has the carriers' dynamical screening, which narrows a real doped crystal's gap, and only the hybrid has part of their exchange. The absorption edge is the lowest vertical transition that the carriers don't block, whether or not it's allowed, with no excitons or band tails. The band that holds no carriers is taken to shift as its edge does. The array folds host states near the conduction edge onto each other, and the dopant's self-consistent potential mixes them. The scattering potential is the root-mean-square matrix element between those that first become nearly level, about 1.09 eV from the edge and 0.60 Å⁻¹ apart, times the cell's volume. Where a second band is nearly level at the same wavevector, the mean includes the element with it too, which may be zero by symmetry. In the Born approximation the rate of scattering between them goes as its square. It isn't a mobility, and says nothing of scattering between other states. It's left out where the dopant mixes them strongly with further levels. Levels are from the doped cell's valence edge, and their ranges are over the k-points that were run. The dopant's own are the states with over a quarter of their weight on it, within the energies that were looked at.", "known_error": "The masses missed our check against measured plasma energies: for 10 pairs of host and dopant, HSE06's median error was 32%, and the meta-GGAs' 19 to 34%. In HSE06, Mo in In₂O₃ got no mass, and counts as a miss. P in Ge was within 1%, Sn in In₂O₃ about 10% too light, C in GaAs 45% too heavy, and Nb in SrTiO₃ 65% too light. Two labs' masses for Al in ZnO themselves differ by a factor of 1.8. The rise of the absorption edge, or of the Fermi level over the valence edge, missed our check: for 10 donors in oxides and GaN, HSE06's was always above the measured one, by a median of 0.24 eV, or 82%, and the meta-GGAs' by 0.23 to 0.29 eV. It had the right order in 39 of the 41 pairs of one lab's samples that differ by over 0.05 eV. The gap's narrowing by carriers missed our check: for Si in β-Ga₂O₃ and Zn in GaAs, HSE06 gave only about 12% of that inferred from measurements, and the meta-GGAs about 5%. In our tests on F in ZnO and Al in Si, a cutoff of 620 eV with finer grids moved the meta-GGAs' change of gap, Fermi level and mass by at most 1%. For Al in 54 atoms of Si, a finer k-mesh moved HSE06's by 3%, 1% and under 1%. The array's shape matters. For 147 dopants in two shapes of cell, scaled to one concentration, r²SCAN's change of gap differed by a median of 0.012 eV (28% of it), and for one in ten by over 0.04 eV, or more than its own size. Between two shapes of cell, for 120 donors and acceptors in r²SCAN, the dopant's effect on the Fermi level differed by a median of 0.006 eV (2% of its depth), and for one in ten by over 0.04 eV (9%). Its effect on the mass differed by under 4% of the mass for nine in ten.", "r²SCAN, a meta-GGA": {"k_mesh": "3×3×3, through Γ", "spin": "It was run without spin.", "outcome": "Each dopant gives 2 free electrons to the host's conduction band, or 1.5×10²¹ cm⁻³.", "undoped_gap_eV": 1.746, "gap_change_eV": -0.03, "conduction_edge": {"shift_eV": -0.016, "weight_kept_percent": 99, "on_the_dopant_percent": 1.0}, "valence_edge": {"shift_eV": 0.014, "weight_kept_percent": 99, "on_the_dopant_percent": 0.0}, "free_electrons": {"with_the_dopant": {"fermi_level_above_the_conduction_edge_eV": 1.374, "fermi_level_above_the_valence_edge_eV": 3.089, "absorption_edge's_rise_eV": 1.362, "optical_mass_in_electron_masses": 0.527, "unscreened_plasma_energy_eV": 2.0}, "undoped_in_a_uniform_background": {"gap_change_eV": 0.0, "fermi_level_above_the_conduction_edge_eV": 1.423, "absorption_edge's_rise_eV": 1.442, "optical_mass_in_electron_masses": 0.495, "unscreened_plasma_energy_eV": 2.07}, "undoped_with_rigid_bands": {"fermi_level_above_the_conduction_edge_eV": 1.415, "absorption_edge's_rise_eV": 1.434, "optical_mass_in_electron_masses": 0.496, "optical_mass_by_axis": {"across c": 0.457, "along c": 0.598}, "unscreened_plasma_energy_eV": 2.06, "states_at_the_fermi_level_per_eV_cm3": 2.2e+21}}, "band_at_the_fermi_surface": {"slope_over_the_undoped_band's": 0.94, "with_only_the_seven_nearest_put_down_to_the_array": 0.94, "with_the_array's_own_slowing": 0.94, "weight_kept_percent": 91, "on_the_dopant_percent": 4.6, "mostly_in_its_shell": "d", "on_the_replaced_atom_when_undoped_percent": 1.6}, "scattering_potential_for_electrons_eV_ang3": 27.0, "dopant's_own_levels": [{"shell": "d", "lies": "in the conduction band", "mean_eV": 3.38, "range_eV": [3.24, 3.42], "filled_percent": 0, "on_the_dopant_percent": 55}, {"shell": "d", "lies": "in the conduction band", "mean_eV": 3.6, "range_eV": [3.47, 3.83], "filled_percent": 0, "on_the_dopant_percent": 57}], "energies_looked_at_eV": [-1.1, 5.2], "notes": ["The dopant's effect on the Fermi level's depth is uncertain. Against the uniform background it's -0.05 eV by the sampled k-points, but -0.11 eV by the two cells' own k-meshes, of a depth of 1.37 eV."]}, "TASK, a meta-GGA made for band gaps": {"k_mesh": "3×3×3, through Γ", "spin": "It was run without spin.", "outcome": "Each dopant gives 2 free electrons to the host's conduction band, or 1.5×10²¹ cm⁻³.", "undoped_gap_eV": 2.672, "gap_change_eV": -0.066, "conduction_edge": {"shift_eV": -0.056, "weight_kept_percent": 99, "on_the_dopant_percent": 1.3}, "valence_edge": {"shift_eV": 0.01, "weight_kept_percent": 99, "on_the_dopant_percent": 0.0}, "free_electrons": {"with_the_dopant": {"fermi_level_above_the_conduction_edge_eV": 1.274, "fermi_level_above_the_valence_edge_eV": 3.88, "absorption_edge's_rise_eV": 1.234, "optical_mass_in_electron_masses": 0.602, "unscreened_plasma_energy_eV": 1.87}, "undoped_in_a_uniform_background": {"gap_change_eV": -0.039, "fermi_level_above_the_conduction_edge_eV": 1.341, "absorption_edge's_rise_eV": 1.328, "optical_mass_in_electron_masses": 0.501, "unscreened_plasma_energy_eV": 2.05}, "undoped_with_rigid_bands": {"fermi_level_above_the_conduction_edge_eV": 1.326, "absorption_edge's_rise_eV": 1.352, "optical_mass_in_electron_masses": 0.505, "optical_mass_by_axis": {"across c": 0.455, "along c": 0.647}, "unscreened_plasma_energy_eV": 2.05, "states_at_the_fermi_level_per_eV_cm3": 2.2e+21}}, "band_at_the_fermi_surface": {"slope_over_the_undoped_band's": 0.84, "with_only_the_seven_nearest_put_down_to_the_array": 0.83, "with_the_array's_own_slowing": 0.83, "weight_kept_percent": 68, "on_the_dopant_percent": 17.0, "mostly_in_its_shell": "d", "on_the_replaced_atom_when_undoped_percent": 1.5}, "scattering_potential_for_electrons_eV_ang3": 27.0, "dopant's_own_levels": [{"shell": "d", "lies": "in the conduction band", "mean_eV": 4.23, "range_eV": [3.96, 4.42], "filled_percent": 1, "on_the_dopant_percent": 62}], "energies_looked_at_eV": [-1.2, 6.1], "notes": ["The dopant's effect on the Fermi level's depth is uncertain. Against the uniform background it's -0.07 eV by the sampled k-points, but -0.15 eV by the two cells' own k-meshes, of a depth of 1.27 eV.", "The mass with the dopant is rough, and may change much with the cell, since the band keeps only 68% of its weight at the sampled k-points."]}, "LAK, a meta-GGA made for gaps and bonding": {"k_mesh": "3×3×3, through Γ", "spin": "It was run without spin.", "outcome": "Each dopant gives 2 free electrons to the host's conduction band, or 1.5×10²¹ cm⁻³.", "undoped_gap_eV": 1.978, "gap_change_eV": -0.023, "conduction_edge": {"shift_eV": -0.009, "weight_kept_percent": 99, "on_the_dopant_percent": 1.1}, "valence_edge": {"shift_eV": 0.015, "weight_kept_percent": 99, "on_the_dopant_percent": 0.0}, "free_electrons": {"with_the_dopant": {"fermi_level_above_the_conduction_edge_eV": 1.344, "fermi_level_above_the_valence_edge_eV": 3.298, "absorption_edge's_rise_eV": 1.339, "optical_mass_in_electron_masses": 0.53, "unscreened_plasma_energy_eV": 2.0}, "undoped_in_a_uniform_background": {"gap_change_eV": 0.02, "fermi_level_above_the_conduction_edge_eV": 1.39, "absorption_edge's_rise_eV": 1.43, "optical_mass_in_electron_masses": 0.494, "unscreened_plasma_energy_eV": 2.07}, "undoped_with_rigid_bands": {"fermi_level_above_the_conduction_edge_eV": 1.387, "absorption_edge's_rise_eV": 1.406, "optical_mass_in_electron_masses": 0.495, "optical_mass_by_axis": {"across c": 0.456, "along c": 0.596}, "unscreened_plasma_energy_eV": 2.07, "states_at_the_fermi_level_per_eV_cm3": 2.2e+21}}, "band_at_the_fermi_surface": {"slope_over_the_undoped_band's": 0.93, "with_only_the_seven_nearest_put_down_to_the_array": 0.93, "with_the_array's_own_slowing": 0.93, "weight_kept_percent": 90, "on_the_dopant_percent": 5.6, "mostly_in_its_shell": "d", "on_the_replaced_atom_when_undoped_percent": 1.6}, "scattering_potential_for_electrons_eV_ang3": 25.0, "dopant's_own_levels": [{"shell": "d", "lies": "in the conduction band", "mean_eV": 3.75, "range_eV": [3.44, 4.01], "filled_percent": 0, "on_the_dopant_percent": 58}], "energies_looked_at_eV": [-1.2, 5.5], "notes": ["The dopant's effect on the Fermi level's depth is uncertain. Against the uniform background it's -0.05 eV by the sampled k-points, but -0.11 eV by the two cells' own k-meshes, of a depth of 1.34 eV."]}, "no_result": {"HSE06": "It wasn't run in this cell."}, "agreement": "The methods agree on the number of free carriers. At the undoped lattice the gap narrows in r²SCAN, TASK and LAK. Against the rigid bands', the optical mass changes by no more than 8% in r²SCAN and LAK, and rises in TASK. That difference may be due to the correction for the array, rather than to the functionals."}, "run_times": ["PBEsol relaxation of a doped cell in VASP, 12 runs (28 to 63 atoms): 172 to 1,301 s each on 8 vCPUs (AMD EPYC, Intel Xeon).", "r²SCAN relaxation of a doped cell in VASP, 9 runs (28 to 112 atoms): 985 to 9,919 s each on 32 vCPUs (AMD EPYC, Intel Xeon).", "r²SCAN relaxation of a doped cell in VASP, 2 runs (28 atoms): 3,634 to 4,421 s each on 16 vCPUs (AMD EPYC).", "r²SCAN bands of the doped cell in VASP (112 atoms): 1,810 s on 32 vCPUs (AMD EPYC).", "r²SCAN bands of the undoped cell in VASP (112 atoms): 1,298 s on 32 vCPUs (AMD EPYC).", "r²SCAN bands of the undoped cell with carriers in a uniform background in VASP (112 atoms): 1,754 s on 32 vCPUs (AMD EPYC).", "TASK bands of the doped cell in VASP (112 atoms): 3,256 s on 32 vCPUs (AMD EPYC).", "TASK bands of the undoped cell in VASP (112 atoms): 2,942 s on 32 vCPUs (AMD EPYC).", "TASK bands of the undoped cell with carriers in a uniform background in VASP (112 atoms): 4,669 s on 32 vCPUs (AMD EPYC).", "LAK bands of the doped cell in VASP (112 atoms): 1,615 s on 32 vCPUs (AMD EPYC).", "LAK bands of the undoped cell in VASP (112 atoms): 1,909 s on 32 vCPUs (AMD EPYC).", "LAK bands of the undoped cell with carriers in a uniform background in VASP (112 atoms): 1,842 s on 32 vCPUs (AMD EPYC).", "r²SCAN stress of the doped cell in VASP (112 atoms): 2,751 s on 32 vCPUs (AMD EPYC).", "r²SCAN stress of the undoped cell in VASP (112 atoms): 1,818 s on 32 vCPUs (AMD EPYC)."]}